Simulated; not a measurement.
{"film": "amorphous In–Ga oxide (In:Ga = 2:1)", "defect": "one F in place of an O", "series": "F atoms in place of O in amorphous In–Ga oxide (In:Ga = 2:1), from site to site", "method": "Plane-wave PAW DFT in our DFT code, at the one k-point (¼, ¼, ¼) and at the film's own fixed lattice. r²SCAN found the structures, with the middle of a smooth cutoff at 330 eV in the searches and then at 540 eV. HSE06, DD-PBE0 and HISS are single points at those structures, at 510 eV. DD-PBE0 has 1/ε∞ = 0.259 of exact exchange, by the film's calculated ε∞, and HISS is a double range-separated hybrid. An even number of electrons was relaxed without spin, and then tested for a lower magnetic state in r²SCAN, but not in the hybrids. \"HSE06, relaxed\" is no single point, but has each structure converged again in HSE06. At each charge DFT relaxed starting structures about the site. Where a first round of those gave a form of the wanted sort, with an even number of electrons, a learned potential proposed more. The lowest form of that sort was taken, which needn't be the lowest in the cell. Where hops were searched, it then settled, step by step, into any lower minimum that it reaches with its charge kept, either over less than 0.2 eV or, if that minimum is no hop away, by a way no higher than its lowest hop. The film wasn't annealed about it. At +1 it's the ion F⁻ at the chosen O's site, or within 2.5 Å of it. At −1, r²SCAN searched for a form that traps two further electrons on metals, of which one lies within 4.2 Å of that site or of the ion. Where there is none, or the level (+1/−1) lies over the conduction edge, it's a shallow donor as far as this search shows, and any such trap is at most metastable. Its starts had the ion at or beside its site, so that form and level are for an ion that has had no time to diffuse away. Parting into a neutral vacancy and a distant ion is often lower, and is estimated apart, where both were calculated. That adds the vacancy's formation energy to that of the added ion that is its cell's lowest in r²SCAN, with no interaction or barrier. Charge 0 wasn't searched, since all three traps of one electron that we tested gave it to the band in a larger cell. A formation energy has the Fermi level at the same method's conduction edge, counts F from ½F₂ and O from ½O₂ at rest, and has Kumagai and Oba's correction for a charge's images. A level (q/q′) is the Fermi level at which those charges' lowest forms tie. Unless they say otherwise, levels are counted from the same method's conduction edge in the perfect cell, with its atoms at rest, so a positive one is in the band. The valence edge is that cell's highest filled level, and a level under it means that the holes would rather be in the band. Two charges' forms may lie at different places, and what is calculated from both then includes the energy of that move. The edges are from a 2×2×2 mesh through Γ. Electrons that spread over more than a quarter of the atoms are the band's, and give no value. Atoms' charges and spins, lengths and harmonic wavenumbers are r²SCAN's, the last with all but the defect's own atoms held. A free energy adds the ideal gases, those atoms' modes and an O₂'s spin states, less the chosen O's three modes for each O of the film that those atoms include or replace, and no other change in the film's vibrations or edges. To see whether the glass itself had relaxed, each of r²SCAN's forms was undone and relaxed, which can miss a gain. A form one hop away wasn't, and may include one. It's the end of a hop that was recorded, and others may end lower. In, Ga and Zn count as bonded to O, F or N within 2.65, 2.35 and 2.5 Å, and to Cl within 0.35 more. Two anions are bonded within 2.1 Å, or 2.3 with Cl. A metal's count of O leaves out an added O₂. Its bond to O is broken or made if it passes that length by 0.15 Å on both sides. Coordinates are in Å from the middle of the defect's anions, or from the O that has most of a lone hole, as are a form's distances to the chosen site and to other forms. The film's change leaves out any atom that is added or taken out, with its bonds.", "film's_making": "The film is modelled by 8 cubic, periodic and stoichiometric cells of 180 atoms, with no surface and no hydrogen of their own. A learned potential cooled each from a melt, at 10 K/ps from 1,900 to 700 K, at no pressure. r²SCAN relaxed the cells to zero pressure, though a cube keeps a shear stress of about 1 GPa, and aged them: it put a vacancy (neutral, and +2) or a proton at each O, or a hydride beside each metal atom, relaxed, undid that and relaxed again, and kept any form that was over 0.04 eV lower with no O–O or metal–metal bond. A wider search can still find lower ones. A sputtered or ALD film isn't made so, and its structure may differ.", "known_errors": "At 30 sites of ten such defects in three compositions, r²SCAN's search was repeated with up to twice the starts and other random shakes. Of their 55 forms, 51 kept their energy within 0.05 eV. The other four differed by 0.3 to 0.5 eV (20 to 35% of r²SCAN's mean gap), two each way, so a search can miss a lower form. The two that fell were among the five traps beside F or Cl, so the level (+1/−1) may well be too high, there by 0.15 eV. In cells four times as large, relaxed again in r²SCAN at the lower cutoff and with no new search, 55 formation energies moved by 0.13 eV, and 39 levels by 0.12 (root mean squares; both about 9% of that gap). Those of charged added O, of two holes and of two trapped electrons moved by up to 0.5. At the same structures, 16 r²SCAN levels differed in VASP by 0.04 eV, and 47 formation energies by 0.08 (root mean squares; 3 and 6% of that gap). From each method's conduction edge, 27 two-electron levels of added O, and of N, F or Cl in an O's place, lay on average 0.60 eV higher in r²SCAN than in the RPA with G₀W₀'s edge, and 0.42 higher in HSE06 (20 and 14% of G₀W₀'s gap). DD-PBE0's and HISS's differed from the RPA's by 2 and 4% of it (root mean squares).", "lab_check": "No energy or level of this defect in an amorphous film was compared with a measurement, so those and their trends with composition are unchecked. In crystals, the enthalpies of making ZnF₂ and GaF₃ from their metals' oxides and F₂, with O₂ given off, were compared with measured ones, at 298 K and with r²SCAN's harmonic modes. HSE06's were 2.5% off (0.05 eV for each F; a root mean square), within our bar of 0.2 eV, r²SCAN's and DD-PBE0's 3%, and HISS's 6%. In crystalline In₂O₃ and ZnO, r²SCAN's search found no form that traps further electrons. That agrees with measured films of In₂O₃ and (Mg,Zn)O, in which F is a shallow donor, though most of their F gives no carrier. HSE06's gap of amorphous InGaZnO₄ is 21% under measured ones, and DD-PBE0's and HISS's are 8 to 9% over.", "cell": {"atoms": "In48 Ga24 O108", "side_Å": 13.25, "film's_density_g/cm³": 6.44}, "site": "cell 1, site 134 (In3Ga), an O that was chosen at random, apart from its cell's others", "that_O_in_the_perfect_film": {"its_metals_(and_how_many_O_each_has)": "Ga at 1.90 Å (5 O), In at 2.14 Å (6 O), In at 2.20 Å (6 O), In at 2.43 Å (6 O)", "Bader_charge_e": -1.32, "electron's_potential_energy_over_the_mean_at_O_eV": 0.1, "atoms_within_3.5_Å_of_it_xyz": "O 0.00 0.00 0.00; Ga -0.86 0.97 1.39; In -1.69 -0.66 -1.14; In 1.37 0.29 -1.69; In 1.72 -0.74 1.54; O 1.05 1.26 2.03; O -2.61 0.07 0.67; O 0.22 -1.48 -2.29; O 2.70 -0.54 -0.30; O -0.89 2.75 0.72; O -1.80 -2.42 0.15; O -2.01 1.34 -1.96; O 1.82 2.38 -1.24; O 0.38 -1.17 3.10; In 2.12 2.48 0.80; Ga -1.70 2.83 -0.92"}, "cell's_gap_eV": {"r²SCAN": 1.44, "HSE06": 2.44, "DD-PBE0": 3.22, "HISS": 3.4, "HSE06, relaxed": 2.55}, "calculated_static_permittivity_in_the_correction": 14.8, "charges": [{"charge": "+1", "starting_structures": "25", "it_is": "a fluoride ion", "its_anions": [{"atom": "F", "its_metals_(and_how_many_O_each_has)": "Ga at 2.14 Å (4 O), In at 2.17 Å (5 O), In at 2.19 Å (5 O)", "Bader_charge_e": -0.81}], "from_the_chosen_site_Å": 0.61, "film's_change": {"furthest_move": "O by 0.96 Å", "move_over_0.5_Å": "3 O", "bonds_broken": "2 In–O", "bonds_made": "1 In–O and 1 Ga–O"}, "atoms_within_3.5_Å_xyz": "F 0.00 0.00 0.00; Ga -0.90 0.61 1.85; In -1.66 -1.14 -0.81; In 1.60 -0.20 -1.48; O 1.00 0.62 2.24; O -2.45 -0.21 1.03; O 0.28 -1.92 -1.85; O -0.85 2.35 1.11; O -2.01 0.85 -1.64; O 2.68 -1.01 0.13; Ga -1.62 2.31 -0.56; O 1.96 1.91 -0.91; O -1.33 -2.46 0.88; In 1.88 -1.32 2.05; In 2.14 1.97 1.16; O 0.45 0.47 -3.23", "its_own_atoms'_wavenumbers_cm⁻¹": [386, 361, 188], "formation_energy_eV": {"r²SCAN": -1.5, "HSE06": -1.3, "DD-PBE0": -0.96, "HISS": -0.88, "HSE06, relaxed": -1.22}, "of_which_the_images'_correction_in_r²SCAN_eV": 0.08, "to_add_for_a_free_energy_eV": {"against": "1 bar of F₂ and 0.2 bar of O₂", "100 °C": -0.05}}, {"charge": "−1", "starting_structures": "44, of which 33 shared their charge with a band, or had no bond to hold it", "it_is": "a fluoride ion, with two electrons trapped near it", "its_anions": [{"atom": "F", "its_metals_(and_how_many_O_each_has)": "Ga at 2.03 Å (4 O), In at 2.12 Å (5 O)", "Bader_charge_e": -0.81}], "trapped_electrons": {"of_the_highest_filled_level": "Ga with 3 O has 22% (and gains 0.79 e), In with 4 O has 11% (and gains 0.43 e)", "closest_of_those_metals": "Ga–In at 2.51 Å, against 3.05 in the perfect film"}, "from_the_chosen_site_Å": 0.59, "film's_change": {"furthest_move": "Ga by 2.97 Å", "move_over_0.5_Å": "2 Ga, 5 In and 13 O", "bonds_broken": "10 In–O and 5 Ga–O", "bonds_made": "8 In–O and 6 Ga–O"}, "atoms_within_3.5_Å_xyz": "F 0.00 0.00 0.00; Ga -0.66 0.75 1.77; In 1.52 -0.33 -1.44; O -2.28 0.68 0.74; O 1.22 0.69 2.19; O 0.43 -2.19 -1.66; O -0.51 2.56 1.13; Ga -1.65 2.31 -0.37; Ga -2.83 -0.31 -0.79; O 2.13 1.86 -0.90; O 2.82 -1.04 0.05; O -1.26 -2.66 1.01; In 2.04 -1.26 1.99; O -2.24 1.12 -1.85; In -1.61 -2.46 -1.14; O 0.52 0.39 -3.17; In 2.31 2.09 1.14", "its_own_atoms'_wavenumbers_cm⁻¹": [431, 260, 136], "trapped_electrons'_Kohn–Sham_level_from_the_conduction_edge_eV": {"r²SCAN": -0.61, "HSE06": -1.27, "DD-PBE0": -2.01, "HISS": -1.93, "HSE06, relaxed": -1.34}, "formation_energy_eV": {"r²SCAN": 2.32, "HSE06": 2.27, "DD-PBE0": 1.94, "HISS": 2.2, "HSE06, relaxed": 2.24}, "of_which_the_images'_correction_in_r²SCAN_eV": 0.06, "to_add_for_a_free_energy_eV": {"against": "1 bar of F₂ and 0.2 bar of O₂"}}], "between_the_charges'_forms_in_r²SCAN_Å": {"+1 and −1": 0.1}, "levels_from_the_conduction_edge_eV": {"(+1/−1)": {"r²SCAN": 1.91, "HSE06": 1.78, "DD-PBE0": 1.45, "HISS": 1.54, "HSE06, relaxed": 1.73}}, "stablest_of_these_charges_at_the_conduction_edge,_before_any_hop": {"r²SCAN": "+1", "HSE06": "+1", "DD-PBE0": "+1", "HISS": "+1", "HSE06, relaxed": "+1"}, "those_methods_agree_on_it": true, "notes": ["At charge +1, this is the form into which it settled while its hops were searched, 0.05 eV under the first search's lowest in r²SCAN. ", "At charge −1, the film doesn't go back once the defect is undone, but in r²SCAN stays 3.16 eV over where it began.", "In r²SCAN, HSE06, DD-PBE0, HISS and relaxed HSE06 it's a shallow donor here, unless the ion can leave its site behind, and this form at −1 is at most metastable."], "note_on_the_runs": "A run of rough relaxations has up to four, with the time of all and the steps of the longest.", "run_times": ["rough r²SCAN relaxations of a search, in our DFT code, 36 runs (180 atoms): 103 to 4,254 s each on 4 vCPUs (AMD EPYC, AMD EPYC 9755, Intel Xeon).", "relaxations with a learned potential, and not DFT (180 atoms): 7 s on one shared H100.", "r²SCAN relaxation and single point, in our DFT code, 4 runs (180 atoms): 230 to 572 s each on 8 vCPUs (AMD EPYC, Intel Xeon).", "single points in HSE06, DD-PBE0, HISS, with the search for lower states, in our DFT code, 3 runs (180 atoms): 40 to 44 s each on one H100.", "HSE06 relaxation and single point, in our DFT code, 3 runs (180 atoms): 23 to 24 s each on one H100.", "r²SCAN force constants by finite differences, in our DFT code, 4 runs (180 atoms): 180 to 430 s each on 8 vCPUs (AMD EPYC, AMD EPYC 9755, Intel Xeon).", "the molecule F₂ in each method, with its modes, in our DFT code (2 atoms): 170 s on 8 vCPUs (AMD EPYC).", "the molecule O₂ in each method, in our DFT code (2 atoms): 82 s on one H200.", "rough r²SCAN relaxations of a search, in our DFT code (180 atoms): 18 s on one H200.", "r²SCAN relaxation and single point, in our DFT code (180 atoms): 16 s on one H200.", "single points in HSE06, DD-PBE0, HISS, with the search for lower states, in our DFT code (180 atoms): 48 s on one H200.", "HSE06 relaxation and single point, in our DFT code (180 atoms): 24 s on one H200.", "single points in r²SCAN, HSE06, DD-PBE0, HISS, with the search for lower states, in our DFT code (180 atoms): 141 s on one H200.", "single points in HSE06, with the search for lower states, in our DFT code (180 atoms): 38 s on one H200."]}